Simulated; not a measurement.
{"molecule": "MoO2Me", "what": "The cross section and rate for the ionisation of methyldioxomolybdenum by electrons, with its polarisability, in the gas", "formula": "CH3MoO2", "ligands": {"Me": "methyl"}, "about": "Each species is calculated as one molecule in vacuum, in its lowest form found. Molecules are chosen to fill series, and some have never been made.", "series": ["The ions of MO2Me, in the gas", "The ions of MoO2X, in the gas", "The ions of MoOₙMe, in the gas", "The ions of MoO2Meₙ, in the gas"], "method": {"structure": "The lowest form found of the neutral, a doublet, from starts that the learned potential OrbMol-v2 proposed. It was relaxed in ωB97X-D3(BJ), in PySCF.", "cross_section": "The binary-encounter-Bethe (BEB) model of Kim and Rudd (Phys. Rev. A 50, 3954), a formula with no fitted constant, on the binding and kinetic energies of Hartree–Fock orbitals from PySCF 2.15.1. Those are in def2-TZVP. The level with the largest share (89%) of the orbital that ωB97X-D3(BJ)'s ion lacks is moved to ωB97M-V's vertical ionisation energy, as is any that lies above that, and the others keep Hartree–Fock's energies, which are often too deep. The rates depend strongly on those levels, so they're rougher than the peak. It's the total over all the ions that a collision gives, but leaves out excitation followed by autoionisation. Orbitals of like energies are listed together. Atoms beyond Ne have that basis uncontracted, and SBKJC core potentials, after Huo and Kim (Chem. Phys. Lett. 319, 576). Ionisation from those cores is left out.", "on_G₀W₀'s_levels": "The same sum, on ωB97X-D3(BJ)'s orbitals in that basis, with their binding energies from PySCF's G₀W₀ (density-fitted, by analytic continuation), and with no level moved. Each estimates a band of the photoelectron spectrum, without spin–orbit coupling, though beyond about 20 eV a real band often breaks up into satellites. Levels that DFT puts deeper than 40 eV only keep DFT's energies, and are marked so. A level's make-up is Löwdin's, in the free atoms' orbitals. Each spin has levels of its own, which only roughly stand for the ion's multiplets.", "dipole_and_polarisability": "ωB97M-V without its VV10 term, in PySCF, with all electrons in x2c-TZVPPall and diffuse functions. The polarisability is the electronic part alone, from the dipole in small static fields."}, "checks_against_measurements": ["On 1 measured peak cross section of a transition metal's compound, BEB on Hartree–Fock's levels is off by 0.30 Å² (2.0%), but that is too few to judge. BEB on G₀W₀'s levels is off by 9.7%.", "The rates, and the cross sections away from the peak, aren't checked.", "On 23 measured first photoelectron bands of transition metals' compounds (mostly closed shells), G₀W₀ is off by a mean of 0.25 eV (2.6%) and at most 0.7 eV, which passes the limit of 5% that was set beforehand. Their deeper levels aren't checked.", "On 16 measured polarisabilities (of hydrides, halides, three metallocenes and OsO4), ωB97M-V is off by a mean of 0.31 Å³ (3.6%), which passes the limit of 6% that was set beforehand, as do its trends. It had no case like this one, so this counts as unchecked."], "vertical_ionisation_energy_eV": {"ωB97M-V": 8.91, "PBE0-D3(BJ)": 8.88, "r²SCAN-D4": 8.74, "B2GP-PLYP-D3(BJ)": 8.5, "CCSD(T)": 8.69}, "Hartree–Fock_orbitals_[binding_eV,kinetic_eV,electrons]": [[10.6, 49.2, 1, "moved to the ionisation energy"], [11.5, 38.7, 1], [12.2, 37.2, 1], [12.4, 60.9, 1], [13.3, 64.6, 1], [13.5, 51.7, 1], [14.0, 60.8, 1], [14.2, 48.9, 1], [14.7, 48.7, 2], [14.7, 56.7, 1], [15.4, 50.3, 1], [15.8, 50.0, 1], [15.9, 30.5, 1], [16.3, 39.7, 2], [16.4, 45.5, 1], [16.5, 52.0, 2], [25.9, 33.8, 2], [33.0, 81.7, 2], [34.0, 83.8, 2], [51.8, 51.5, 1], [53.1, 50.1, 1], [54.5, 49.9, 2], [55.3, 49.7, 2], [84.4, 33.1, 1], [86.1, 32.9, 1], [305.7, 435.9, 2], [560.0, 794.6, 4]], "BEB_cross_section_Å²": {"10 eV": 0.0714, "12 eV": 0.225, "15 eV": 0.831, "20 eV": 2.79, "30 eV": 5.79, "50 eV": 8.5, "70 eV": 9.35, "100 eV": 9.45, "200 eV": 7.95, "500 eV": 4.89, "1000 eV": 3.03}, "its_peak": {"eV": 88, "Å²": 9.5}, "BEB_rate_coefficient_for_Maxwellian_electrons_m³_per_s": {"kT = 2 eV": {"value": 1.6e-16, "with_the_methods'_highest_and_lowest_ionisation_energies": [1.6e-16, 1.9e-16]}, "kT = 3 eV": {"value": 1.4e-15, "with_the_methods'_highest_and_lowest_ionisation_energies": [1.4e-15, 1.5e-15]}, "kT = 5 eV": {"value": 9.9e-15, "with_the_methods'_highest_and_lowest_ionisation_energies": [9.9e-15, 1e-14]}, "kT = 10 eV": {"value": 5.7e-14, "with_the_methods'_highest_and_lowest_ionisation_energies": [5.7e-14, 5.8e-14]}}, "on_G₀W₀'s_levels": {"G₀W₀_levels_[binding_eV,kinetic_eV,electrons,make-up]": [[8.9, 46.1, 1, "51% Mo 4d, 26% O 2p"], [11.0, 40.4, 2, "56% C 2p, 28% O 2p"], [11.3, 65.9, 2, "98% O 2p"], [12.4, 62.7, 2, "72% O 2p"], [12.8, 52.6, 1, "58% O 2p, 30% Mo 4d"], [13.1, 51.3, 2, "52% O 2p, 28% Mo 4d"], [13.4, 49.6, 1, "50% O 2p, 20% Mo 4d"], [13.9, 58.8, 2, "56% O 2p, 26% Mo 4d"], [14.4, 44.5, 2, "36% O 2p, 26% C 2p"], [14.8, 39.8, 2, "29% O 2p, 28% C 2p"], [15.0, 36.3, 2, "39% C 2p, 22% H 1s"], [22.6, 34.6, 2, "52% C 2s, 40% H 1s"], [28.0, 84.4, 4, "82% O 2s"], [47.3, 50.4, 3, "97% Mo 4p", "DFT's"], [48.3, 49.5, 3, "93% Mo 4p", "DFT's"], [74.7, 33.1, 2, "96% Mo 4s", "DFT's"], [279.7, 435.5, 2, "99% C 1s", "DFT's"], [523.5, 793.9, 4, "100% O 1s", "DFT's"]], "BEB_cross_section_Å²": {"10 eV": 0.0752, "12 eV": 0.349, "15 eV": 1.42, "20 eV": 3.92, "30 eV": 7.29, "50 eV": 10.2, "70 eV": 11.1, "100 eV": 11.0, "200 eV": 9.16, "500 eV": 5.57, "1000 eV": 3.43}, "its_peak": {"eV": 83, "Å²": 11.2}, "BEB_rate_coefficient_for_Maxwellian_electrons_m³_per_s": {"kT = 2 eV": 2.4e-16, "kT = 3 eV": 2e-15, "kT = 5 eV": 1.4e-14, "kT = 10 eV": 7.4e-14}, "agreement": "Its first level, at 8.91 eV, is within 1% of ωB97M-V's vertical ionisation energy. Its peak is 17% above that on Hartree–Fock's levels, and its rate at kT = 3 eV is 48% above theirs."}, "in_ωB97M-V": {"dipole_moment_D": 3.75, "mean_polarisability_Å³": 8.95}, "atoms_in_ωB97X-D3(BJ)_Å": "Mo 0.000 0.000 0.000; O -0.517 -0.965 1.267; O -0.415 1.606 0.225; C 2.048 -0.236 -0.381; H 2.537 -0.966 0.263; H 2.050 -0.635 -1.415; H 2.609 0.699 -0.380", "run_times": ["ωB97X-D3(BJ) relaxations of a neutral species, with its vibrations, and its single points in four functionals and with spin–orbit coupling, and its ions at that structure, its Hartree–Fock orbitals and its dipole in small fields, in PySCF (7 atoms): 752 s on 4 vCPUs (AMD EPYC).", "ωB97X-D3(BJ) single points of a neutral and its cation, with the neutral's Hartree–Fock orbitals and G0W0 levels, in PySCF (7 atoms): 59 s on 4 vCPUs (Intel Xeon)."]}